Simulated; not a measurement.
{"formula": "RbLi2Cd2F7", "space_group": "I4/mmm", "property": "relaxed structure and formation energy", "method": {"name": "r²SCAN", "program": "dft", "known_error": "On oxides and halides in our tests, it missed measured formation enthalpies by 0.07 eV per atom and volumes by 1% on average. Its competing phases and elements may have used any of our builds. Put on one zero, their energies agreed within 0.13 meV per atom in nine of ten, but about one magnetic run in fifty ended in another state."}, "notes": ["A learned potential took the relaxation's first steps, and DFT finished it. No distortion of lower symmetry was looked for, except any that an order of spins or orbitals brings, so the crystal may be unstable against one.", "The hull is built from a list of measured and predicted phases of these elements, in the same method. Most of those were relaxed by a learned potential and then loosely by DFT, which in a few left the potential's cell as it was.", "A label such as F1 counts that element's sites, in the structure's order.", "The formation energy is relative to bcc Rb, bcc Li, hcp Cd and F₂ molecules.", "Our list of phases has no other structure of this formula, so none was compared.", "The gap of a halide in r²SCAN is typically 25 to 35% too narrow, by our tests."], "structure": {"cell": {"a": 4.368, "c": 17.7}, "sites": [["Rb", "2a", 0, 0, 0], ["Li", "4d", 0, 0.5, 0.25], ["Cd", "4e", 0, 0, 0.3761], ["F", "2b", 0, 0, 0.5], ["F", "4e", 0, 0, 0.2518], ["F", "8g", 0, 0.5, 0.1308]], "relaxed_in": "r²SCAN", "before_relaxation": {"source": "a calculated one from the Alexandria database", "space_group": "I4/mmm", "cell": {"a": 4.444, "c": 18.107}, "sites": [["Rb", "2a", 0, 0, 0], ["Li", "4d", 0, 0.5, 0.25], ["Cd", "4e", 0, 0, 0.3765], ["F", "2b", 0, 0, 0.5], ["F", "4e", 0, 0, 0.2531], ["F", "8g", 0, 0.5, 0.1306]]}}, "values": {"formation_energy_eV_per_atom": -2.728, "energy_above_hull_meV_per_atom": 83, "cohesive_energy_eV_per_atom": 3.74, "band_gap_eV": 4.15, "gap_is_direct": false, "least_direct_gap_eV": 5.63, "density_g_per_cm3": 4.5, "volume_Å3_per_atom": 14.07, "magnetic_order": "none", "dimensions_of_bonding": 3, "is_polar": false, "nearest_neighbours_Å": {"Li–F": 2.11, "Cd–F": 2.19, "Rb–F": 3.09}, "neighbours": {"Rb": "12 F (4 at 3.09 and 8 at 3.18 Å) [RbF₁₂ cuboctahedron]", "Li": "6 F (2 at 2.11 and 4 at 2.18 Å) [LiF₆ octahedron]", "Cd": "6 F (5 at 2.19 and 1 at 2.20 Å) [CdF₆ octahedron, angles 87 to 93°]", "F1": "2 Cd at 2.19 Å (180° apart) and 4 Rb at 3.09 Å", "F2": "4 Li at 2.18 Å and 1 Cd at 2.20 Å", "F3": "1 Li at 2.11 Å, 2 Cd at 2.19 Å and 2 Rb at 3.18 Å"}, "shortest_distances_of_other_pairs_Å": {"Li–Li": 3.09, "Li–Cd": 3.12, "Rb–Cd": 3.79}, "lowest_mixture_of_other_formulas": [{"formula": "RbCdF3", "space_group": "Pm-3m", "share_of_atoms": 0.417, "formation_energy_eV_per_atom": -2.712, "structure_is_from": "the Materials Project"}, {"formula": "LiF", "space_group": "Fm-3m", "share_of_atoms": 0.333, "formation_energy_eV_per_atom": -3.171, "structure_is_from": "the Materials Project"}, {"formula": "CdF2", "space_group": "Fm-3m", "share_of_atoms": 0.25, "formation_energy_eV_per_atom": -2.495, "structure_is_from": "the Materials Project"}], "energy_above_that_mixture_meV_per_atom": 83}, "notes_on_the_results": {"notes": ["Through its 6 F, Li shares edges with 4 Li and 4 Cd, and corners with 4 Li (Li–F–Li 178°). Through its 6 F, Cd shares edges with 4 Li, and corners with 5 Cd (Cd–F–Cd 174 to 180°). That count leaves out Rb.", "No moments survive from a start with parallel spins.", "The band gap is indirect, from the zone-boundary point k = (0.5, 0.5, 0) to Γ. The least direct gap lies at Γ. Here k is in the reciprocal axes of the conventional cell."]}, "run_times": {"relaxation_and_ground_state": ["The learned potential PET-MAD, first guess at the structure, which DFT may not use (12 atoms): 12 s on 4 vCPUs (AMD EPYC).", "r²SCAN single point, 2 runs (12 atoms): 10 s (64 k-points, spin-polarised) and 13 s (243 k-points) on 4 vCPUs (Intel Xeon).", "r²SCAN relaxation (12 atoms, 64 k-points, 4 steps): 9 s on 4 vCPUs (Intel Xeon).", "r²SCAN single point with band energies, 2 runs (12 atoms, 64 k-points): 9 s (bands at 8 k-points) and 18 s (bands at 55 k-points) on 4 vCPUs (Intel Xeon).", "Together these used 4.7 vCPU-minutes."]}}